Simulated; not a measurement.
{"material": "amorphous Si₃₉Hf₃₇Al₂₄ oxide", "nominal_atomic_percent": {"Al": 8.33, "Hf": 12.85, "O": 65.28, "Si": 13.54}, "how_its_cells_were_made": "The learned potential PET-MAD-S 1.6 cooled 6 melts of about 101 atoms (starting temperature 4100 to 4500 K) at 90 to 98 K/ps, with its pressure corrected to DFT's, to 45% of their starting temperature, and then to 300 K in a few ps. VASP, in r²SCAN+rVV10 without spin, then relaxed each glass's atoms and volume at 0 K. Springs kept the hot anions from pairing. So fast a quench leaves more disorder than a real glass has, and the composition may really crystallise or unmix.", "cell": "Number 1 of 6. One cell's values scatter about the glass's.", "atoms_in_the_cell": {"Al": 8, "Hf": 13, "O": 66, "Si": 14}, "structure": {"method": "A learned potential's quench, last relaxed in r²SCAN+rVV10 by our DFT code.", "cubic_cell_side_angstrom": 11.087, "positions_angstrom": {"Al": [[8.04, 6.88, 7.94], [3.54, 6.52, 9.16], [9.15, 3.08, 3.7], [6.76, 10.43, 10.82], [6.37, 7.29, 10.14], [4.6, 11.03, 1.82], [3.82, 11.06, 7.84], [2.18, 3.35, 9.95]], "Hf": [[1.44, 1.11, 0.73], [2.32, 4.23, 4.51], [0.9, 0.22, 8.53], [3.95, 3.11, 2.06], [9.95, 4.27, 0.06], [10.43, 0.46, 3.63], [9.37, 9.66, 6.39], [0.36, 7.48, 7.93], [3.47, 9.43, 10.81], [1.44, 6.39, 0.45], [5.22, 6.22, 3.88], [3.89, 7.81, 6.49], [9.28, 1.86, 6.48]], "O": [[2.87, 10.79, 1.26], [2.92, 9.24, 5.6], [9.41, 8.62, 4.77], [0.3, 10.85, 10.85], [1.18, 8.39, 3.95], [9.03, 0.22, 5.22], [6.85, 10.1, 9.16], [9.46, 7.82, 7.51], [10.13, 7.18, 2.73], [2.74, 5.58, 10.38], [0.77, 5.68, 3.93], [2.97, 6.55, 4.8], [4.06, 4.6, 3.52], [6.25, 2.93, 9.61], [4.78, 9.52, 7.46], [2.61, 2.84, 0.54], [5.1, 1.08, 8.07], [7.81, 3.44, 0.48], [4.23, 5.81, 7.68], [5.56, 7.09, 2.17], [1.47, 1.69, 9.73], [0.29, 9.27, 9.03], [0.82, 10.83, 4.71], [6.88, 5.37, 4.3], [10.39, 2.3, 4.66], [2.26, 0.4, 7.18], [2.4, 6.81, 2.18], [5.06, 10.67, 0.1], [0.57, 4.07, 9.7], [3.42, 3.57, 8.8], [7.6, 1.92, 7.52], [7.42, 9.55, 6.69], [10.23, 0.23, 7.5], [9.66, 4.45, 2.76], [0.47, 8.89, 6.44], [0.49, 4.9, 1.08], [9.87, 8.66, 0.15], [0.39, 1.33, 2.25], [7.7, 0.62, 0.4], [1.56, 8.54, 0.12], [5.39, 7.48, 5.36], [2.45, 7.53, 8.14], [4.84, 1.48, 2.46], [4.5, 7.74, 10.12], [7.73, 5.56, 6.89], [3.06, 3.89, 6.23], [8.26, 3.46, 5.22], [10.6, 3.0, 7.46], [9.08, 6.02, 0.61], [9.42, 5.79, 4.93], [2.93, 10.39, 9.3], [6.39, 7.68, 8.24], [9.93, 2.25, 0.26], [10.97, 6.82, 10.0], [0.25, 5.55, 7.51], [5.27, 3.9, 0.85], [2.34, 2.78, 3.34], [9.36, 4.67, 9.2], [5.43, 9.67, 2.49], [6.35, 5.54, 10.28], [7.77, 8.36, 2.75], [6.72, 8.64, 0.36], [5.51, 3.52, 7.16], [8.21, 7.29, 9.69], [9.92, 9.92, 2.57], [8.64, 1.85, 2.56]], "Si": [[10.71, 4.31, 8.36], [9.47, 7.17, 10.69], [0.17, 9.28, 10.66], [8.48, 1.92, 0.92], [6.38, 8.47, 1.99], [9.32, 8.57, 3.17], [10.19, 5.77, 3.51], [6.38, 9.31, 7.86], [6.4, 4.01, 10.8], [8.02, 5.07, 5.42], [1.84, 6.98, 3.67], [1.38, 9.43, 5.2], [4.06, 4.16, 7.47], [6.14, 2.32, 8.09]]}}, "density": {"method": "The volume that VASP's r²SCAN+rVV10 gave after the learned potential's quench.", "known_error": "It was 4% from the measured density (root mean square) in 45 oxide glasses and dense films.", "g_per_cm3": 4.86}, "thermal_conductivity": {"method": "Calculated by the harmonic theory of Allen and Feldman, in r²SCAN+rVV10 without spin, by our plane-wave PAW DFT code. That relaxed the cell's atoms again at its volume, to 0.003 eV/Å, and found its force constants by perturbation theory, at 500 eV and Γ. They were interpolated to 4×4×4 wavevectors, with the long-ranged forces of the Born charges. A mode's diffusivity sums its couplings to the others by the heat flux, and we gave that sum's delta function a Gaussian's standard deviation of 1.3 meV, which is four spacings of the lower half of the modes. The modes have Bose–Einstein statistics, and the structure is frozen at every temperature. Anharmonicity, the long free paths of sound waves, any electrons' heat and a film's interfaces are left out.", "known_error": "It usually reads low, and it failed its check on films. For about 55 bulk oxide glasses at room temperature, it gave a median 0.8 of the measured value, and 0.65 to 1.1 for eight in ten. About a quarter of those were measured as diffusivities, which we multiplied by our own heat capacities. For 19 oxide and nitride films the median was 0.8 too, but that range was 0.5 to 1.6, and it predicted the changes between one laboratory's films no better than assuming none. In–Zn and In–Ga–Zn oxides read 0.45 to 0.75, and no oxide of Hf or Zr could be checked. Other temperatures are nearly unchecked, and the cold values can be much lower still, as Si₃N₄'s was at 100 K.", "at_300_k_w_per_m_k": 0.617, "along_x_y_and_z_at_300_k_w_per_m_k": [0.608, 0.659, 0.584], "by_temperature_w_per_m_k": {"100 K": 0.312, "150 K": 0.425, "200 K": 0.508, "250 K": 0.57, "300 K": 0.617, "400 K": 0.682, "500 K": 0.722, "600 K": 0.747}}, "dielectric_response": {"method": "Perturbation theory in r²SCAN+rVV10 by our DFT code, on a shifted 2×2×2 mesh, with the ions' part from the harmonic modes at Γ. One soft mode can dominate that part in a cell.", "known_error": "These weren't themselves checked against measurements. In 356 oxide cells both constants were a median 2% above those of a method in VASP, whose static constant erred by about 25% against measured oxides. That one was 1.6 to 1.8 times too high for five of nine films with much La or Zr, and only 0.4 to 0.6 of the four highest measured constants, those of Nb₂O₅, SrTa₂O₆, LaLuO₃ and a bismuth borate.", "electronic_dielectric_constant": 2.93, "static_dielectric_constant": 8.42, "mean_born_charges_e": {"Al": 2.86, "Hf": 4.37, "O": -1.93, "Si": 3.4}}, "run_times": ["r²SCAN+rVV10 relaxation, perturbation theory with a field and Allen–Feldman sums in our DFT code (101 atoms): 537 s on 16 vCPUs (AMD EPYC)."]}